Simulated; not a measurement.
{"formula": "AgCrCl6", "space_group": "C2/m", "property": "band gap", "method": {"name": "HSE06, without phonons or spin–orbit coupling", "program": "dft", "known_error": "In our tests HSE06 and r²SCAN disagreed on which magnets are half-metals, as on Co₂MnSi and Co₂FeSi, and we have no test of one spin's gap against measurement."}, "notes": ["HSE06 exaggerates a metal's splitting of the spins, and can make a half-metal of one that really has no such gap, or no moments.", "The calculation keeps the crystal's symmetry, so it could miss a gap that needs orbitals or charges to order, or atoms to pair.", "The remaining notes are on the crystal's structure and ground state.", "r²SCAN+U+rVV10 can choose the wrong magnetic order, or give one to a crystal that really has none."], "caution": "Some of these results are doubtful; see the notes after them.", "values": {"band_gap_eV": 0.0, "gap_of_one_spin_eV": 1.16, "sizes_of_the_largest_moments_within_atomic_spheres_μB": {"Cr": 2.68, "Ag": 0.17, "Cl": 0.13}}, "structure": {"cell": {"a": 6.255, "b": 10.249, "c": 6.284, "beta": 114.37}, "sites": [["Ag", "2a", 0, 0, 0], ["Cr", "2d", 0, 0.5, 0.5], ["Cl", "4i", 0.2826, 0, 0.7186], ["Cl", "8j", 0.2493, 0.3384, 0.7471]], "relaxed_in": "r²SCAN+U+rVV10 (U = 1 eV on Cr)", "starting_structure": "a calculated one from the Alexandria database"}, "ground_state": {"method": "r²SCAN+U+rVV10", "program": "dft", "energy_above_hull_meV_per_atom": 79, "band_gap_eV": 0.0, "magnetic_order": "ferromagnetic", "kind_of_order_is_decided_in_this_method": false}, "notes_on_the_results": {"notes": ["It is a half-metal in HSE06: the minority spin has a gap of 1.16 eV, with the Fermi level about 0.8 eV above the gap's lower edge.", "In r²SCAN+U+rVV10 it isn't a half-metal.", "HSE06's run for the gap ends with other moments than the ground state's: the net moment per formula unit goes from 2.23 to 3.00 μB.", "The remaining notes are on the crystal's structure and ground state.", "The magnetic order is undecided, since the lowest states are too close to rank with confidence.", "The crystal comes out as a metal with its U, which suits insulators: a U favours moments, and an order of charges or orbitals that would open a gap can be missed."]}, "run_times": {"this_property": ["HSE06 single point with band energies, 2 runs (8 atoms, 84 k-points, bands at 8 k-points, spin-polarised): 29 to 30 s each on 16 vCPUs (AMD EPYC).", "PBEsol+U single point, 6 runs (8 atoms, 20 k-points, spin-polarised): 4 to 5 s each on 4 vCPUs (AMD EPYC), summing to 25 s.", "PBEsol+U search for the lowest filling of the orbitals (8 atoms, 20 k-points, spin-polarised, light settings): 2 s on 4 vCPUs (AMD EPYC).", "Together these used 18 vCPU-minutes."]}}